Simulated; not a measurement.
{"material": "amorphous Ge₃₄Sb₃₄Te₃₂", "family": "selector and phase-change alloys", "design": {"base": "Ge", "second": "Te", "second_percent": 32, "third": "Sb", "third_percent": 34, "fourth": null, "fourth_percent": 0}, "nominal_atomic_percent": {"Ge": 34.0, "Sb": 34.0, "Te": 32.0}, "method": "One cell of this glass, which learned potentials quenched from the melt and DFT then relaxed. One cell's values scatter about the glass's. The melts were cooled under a load, which was chosen to bring six trial glasses near their measured densities. So fast a quench leaves more disorder than a real glass has, and the composition may really crystallise or unmix. VASP then calculated the cells in r²SCAN+rVV10 at one k-point, without spin. A cell counts as relaxed if no force is over 0.15 eV/Å. A learned potential proposes how the ions follow a strain or a field, and directions in which it slides are pinned. That can leave one cell's modulus a fifth too high. The moduli are Voigt's averages, an upper bound. Neighbours are counted within 0.4 Å of the sum of their covalent radii but not across four-membered rings, and their means are over the atoms. The mean bond length averages each kind of bond's median. The formation energy is from the elements' crystals and molecules, whose runs had their own cutoff and k-meshes, with no correction. The electrons' responses are plain r²SCAN's. The spectrum is of independent electrons on a finer mesh, with the empty bands raised by HSE06's shift. Tauc's line is fitted where α is 100,000 to 400,000 per cm. The index is at 1550 nm, from that spectrum alone. The index leaves out the defects' absorption, below the Tauc gap or under 0.25 eV in r²SCAN. A nearly gapless cell's index can be a fifth from the others'.", "check_against_measurements": {"summary": "Against measurements on chalcogenide films and glasses, this method's mean error, and its root-mean-square error in a change, were: density 3% low and 4% (32 cases, and 1 with no value); Young's modulus 14% low and 20% (32 cases); index 7% high and 11% (18 cases); dielectric constant κ 4% high and 24% (8 cases, and 2 with no value); Tauc gap 22% low and 29% (27 cases). Over amorphous materials of all sorts, they were 1% high and 2% for 50 bond lengths, and 1% high and 13% for 53 coordination numbers. Between like materials the Tauc gap did no better than predicting no change. There were too few cases to judge dielectric constant κ. No formation energy or thermal conductivity was compared.", "properties": {"density": {"bar": "met", "least_change_taken_as_resolved": "10%"}, "Young's modulus": {"bar": "missed, with an error in a change of 20%, against a bar of 13% and 44% for predicting no change", "least_change_taken_as_resolved": "22%"}, "refractive index": {"bar": "missed, with an error in a change of 11%, against a bar of 3.5% and 22% for predicting no change", "least_change_taken_as_resolved": "13%"}, "mean bond length": {"bar": "missed, with an error in a change of 2.7% among films, against a bar of 2% and 22% for predicting no change", "least_change_taken_as_resolved": "4%"}, "mean coordination number": {"bar": "missed, with an error in a change of 13% (15% among films), against a bar of 10% and 69% for predicting no change", "least_change_taken_as_resolved": "17%"}}, "failed": {"Tauc gap, between like materials": "an error in a change of 29%, against a bar of 9% and 24% for predicting no change"}}, "atoms_in_the_cell": {"Ge": 34, "Sb": 34, "Te": 32}, "density_g_per_cm3": 5.73, "youngs_modulus_gpa": 33.536, "mean_coordination": 3.12, "mean_bond_length_angstrom": 2.733, "formation_energy_ev_per_atom": 0.09, "refractive_index": 5.423, "tauc_gap_ev": 0.397, "bulk_modulus_gpa": 22.683, "shear_modulus_gpa": 13.376, "hse06_gap_between_levels_at_gamma_ev": 0.649, "failures": ["It gave no response to a field. The electrons didn't reach self-consistency."], "structure_from_the_learned_potential": {"cubic_cell_side_angstrom": 14.547, "positions_angstrom": {"Ge": [[2.804, 11.598, 6.971], [3.817, 8.027, 5.751], [12.24, 9.734, 11.642], [2.116, 4.151, 0.46], [3.6, 12.184, 9.194], [2.964, 8.495, 3.485], [4.667, 5.747, 5.488], [9.562, 10.739, 3.195], [5.047, 14.179, 2.276], [5.977, 12.792, 9.065], [6.901, 7.456, 10.183], [12.842, 2.721, 8.464], [5.001, 14.024, 12.751], [0.894, 9.953, 13.529], [7.453, 11.085, 10.057], [10.591, 9.21, 9.717], [7.352, 9.882, 3.651], [12.255, 13.024, 2.014], [6.19, 9.499, 11.423], [8.91, 10.249, 8.191], [10.997, 1.193, 11.28], [2.863, 0.817, 2.202], [12.044, 3.047, 0.229], [4.169, 10.582, 0.242], [4.504, 12.31, 3.745], [7.204, 8.473, 13.496], [11.628, 9.08, 5.688], [7.732, 7.738, 4.759], [3.25, 13.496, 5.43], [14.203, 12.551, 10.646], [6.578, 5.987, 14.055], [3.129, 10.768, 2.465], [6.18, 11.342, 5.199], [10.131, 7.192, 4.945]], "Sb": [[12.742, 10.109, 1.373], [4.493, 6.882, 1.88], [10.338, 11.415, 5.733], [2.182, 4.674, 5.27], [8.281, 3.655, 6.015], [0.472, 10.252, 7.254], [9.948, 3.883, 1.835], [11.544, 6.041, 3.0], [6.328, 1.516, 3.655], [7.789, 7.773, 7.548], [3.57, 6.308, 9.339], [4.101, 1.975, 12.871], [14.191, 7.879, 0.187], [9.968, 5.789, 7.232], [13.891, 10.051, 4.497], [5.166, 0.737, 6.225], [4.97, 9.943, 7.113], [2.037, 3.924, 9.919], [9.564, 12.902, 1.637], [7.996, 2.918, 12.588], [3.032, 12.215, 12.822], [8.561, 12.762, 11.849], [14.426, 2.865, 3.902], [6.692, 0.177, 10.81], [13.059, 4.445, 11.932], [8.651, 1.693, 8.146], [3.606, 10.084, 10.912], [1.128, 14.243, 3.935], [2.658, 2.735, 7.318], [6.116, 9.176, 1.34], [10.472, 2.262, 4.626], [10.276, 8.715, 1.551], [7.228, 13.335, 6.763], [6.538, 5.603, 3.64]], "Te": [[0.565, 7.548, 3.645], [5.452, 4.79, 7.791], [0.257, 9.764, 10.851], [2.084, 13.928, 10.418], [10.975, 0.652, 6.989], [3.119, 8.35, 13.736], [9.432, 7.106, 10.856], [14.135, 5.174, 9.257], [5.996, 2.857, 0.217], [9.234, 5.226, 13.897], [13.056, 1.121, 1.865], [9.994, 3.365, 10.12], [1.089, 5.285, 12.746], [6.015, 5.272, 11.476], [3.686, 3.132, 3.147], [0.2, 1.419, 7.036], [10.052, 1.104, 13.732], [12.398, 11.641, 13.501], [13.479, 12.42, 8.056], [6.455, 13.342, 0.265], [14.293, 4.592, 1.63], [8.764, 14.385, 3.906], [13.574, 1.612, 11.06], [9.256, 10.067, 13.759], [12.561, 4.456, 5.338], [1.071, 12.228, 1.872], [10.625, 13.454, 10.064], [1.799, 7.114, 7.202], [12.08, 7.434, 12.927], [1.732, 1.445, 14.422], [12.35, 8.166, 8.069], [12.567, 12.972, 4.636]]}}, "structure_relaxed_by_dft": {"cubic_cell_side_angstrom": 14.579, "positions_angstrom": {"Ge": [[2.759, 11.698, 6.956], [3.713, 8.003, 5.827], [12.217, 9.808, 11.687], [2.108, 4.139, 0.586], [3.586, 12.202, 9.197], [2.936, 8.493, 3.535], [4.673, 5.746, 5.552], [9.63, 10.639, 3.282], [5.148, 14.155, 2.212], [5.949, 12.887, 8.973], [6.925, 7.542, 10.188], [12.854, 2.74, 8.075], [4.971, 13.987, 12.713], [0.954, 9.91, 13.661], [7.475, 11.224, 9.981], [10.656, 9.269, 9.696], [7.356, 9.875, 3.705], [12.323, 12.929, 1.971], [6.203, 9.661, 11.378], [8.948, 10.269, 8.139], [11.13, 1.265, 11.392], [2.969, 0.82, 2.177], [12.216, 3.281, 0.394], [4.192, 10.539, 0.227], [4.466, 12.319, 3.699], [7.348, 8.599, 13.418], [11.725, 9.087, 5.767], [7.77, 7.691, 4.737], [3.247, 13.555, 5.377], [14.187, 12.551, 10.681], [6.595, 6.126, 14.034], [3.079, 10.755, 2.435], [6.088, 11.31, 5.198], [10.198, 7.23, 4.961]], "Sb": [[12.642, 10.054, 1.259], [4.505, 6.922, 1.932], [10.432, 11.434, 5.798], [2.194, 4.581, 5.293], [8.335, 3.708, 6.095], [0.537, 10.224, 7.286], [10.018, 4.203, 1.84], [11.566, 6.425, 2.852], [6.457, 1.472, 3.566], [7.802, 7.801, 7.543], [3.52, 6.236, 9.383], [4.028, 1.905, 12.758], [14.18, 7.799, 0.153], [10.011, 5.824, 7.253], [14.014, 10.057, 4.558], [5.198, 0.75, 6.114], [4.878, 9.961, 7.143], [2.011, 3.812, 9.965], [9.577, 12.76, 1.679], [7.982, 2.886, 12.624], [2.959, 12.237, 12.822], [8.614, 12.919, 11.731], [14.478, 2.69, 4.063], [6.556, 0.275, 10.716], [13.087, 4.315, 12.158], [8.749, 1.732, 8.235], [3.586, 10.08, 10.872], [1.155, 14.293, 3.863], [2.681, 2.65, 7.4], [6.197, 9.177, 1.357], [10.537, 2.465, 4.617], [10.158, 8.69, 1.454], [7.205, 13.327, 6.642], [6.528, 5.58, 3.643]], "Te": [[0.528, 7.517, 3.754], [5.495, 4.75, 7.833], [0.255, 9.797, 10.958], [2.052, 13.951, 10.434], [11.003, 0.685, 6.875], [3.147, 8.286, 13.721], [9.473, 7.139, 10.825], [14.128, 5.051, 9.405], [5.908, 2.893, 0.097], [9.207, 5.248, 13.827], [12.903, 1.201, 2.006], [10.134, 3.401, 10.13], [1.043, 5.309, 12.916], [5.978, 5.361, 11.468], [3.769, 3.124, 3.157], [0.304, 1.156, 7.165], [10.039, 1.179, 13.792], [12.36, 11.747, 13.535], [13.364, 12.262, 8.127], [6.55, 13.399, 0.144], [14.355, 4.611, 1.887], [8.9, 14.473, 3.839], [13.691, 1.517, 11.672], [9.217, 10.409, 13.579], [12.697, 4.306, 5.754], [0.994, 12.232, 1.822], [10.684, 13.693, 9.946], [1.698, 6.952, 7.247], [12.028, 7.485, 12.943], [1.734, 1.468, 14.474], [12.459, 8.133, 8.131], [12.644, 12.992, 4.622]]}}, "run_times": ["melt and quench on a learned NEP in LAMMPS, and an anneal on PET-MAD-S 1.6, 6 runs (100 atoms): 823 to 942 s each on 4 vCPUs (AMD EPYC).", "r²SCAN+rVV10 relaxation in VASP, 6 runs (100 atoms): 322 to 1,035 s each on 16 vCPUs (AMD EPYC, Intel Xeon).", "r²SCAN response to a field in VASP, with no result, 3 runs: 78 to 6,560 s each on 16 vCPUs (AMD EPYC, Intel Xeon).", "r²SCAN+rVV10 elastic constants in VASP, 6 runs (100 atoms): 660 to 1,305 s each on 16 vCPUs (AMD EPYC).", "HSE06 levels in VASP, 4 runs (100 atoms): 172 to 304 s each on 16 vCPUs (AMD EPYC, Intel Xeon).", "r²SCAN optical spectrum in VASP, 4 runs (100 atoms): 335 to 764 s each on 16 vCPUs (AMD EPYC, Intel Xeon).", "r²SCAN response to a field in VASP (100 atoms): 4,045 s on 16 vCPUs (AMD EPYC).", "r²SCAN+rVV10 force constants in VASP (100 atoms): 574 s on 16 vCPUs (AMD EPYC)."]}